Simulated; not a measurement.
{"formula": "TeO3", "space_group": "Pnma", "property": "relaxed structure and formation energy", "method": {"name": "r²SCAN", "program": "our DFT code", "known_error": "On oxides and halides in our tests, it missed measured formation enthalpies by 0.07 eV per atom and volumes by 1% on average. Its competing phases and elements may have used any of our builds. Put on one zero, their energies agreed within 0.13 meV per atom in nine of ten, but about one magnetic run in fifty ended in another state."}, "notes": ["A learned potential took the relaxation's first steps, and DFT finished it. No distortion of lower symmetry was looked for, except any that an order of spins or orbitals brings, so the crystal may be unstable against one.", "The values with spin–orbit coupling rest on a further run, with no atom moved. All the others leave it out. In our tests on six compounds, our DFT code and VASP differed by 0.01 eV per atom on average in the coupling's effect on the formation energy.", "The hull is built from a list of measured and predicted phases of these elements, in the same method. Most of those were relaxed by a learned potential and then loosely by DFT, which in a few left the potential's cell as it was.", "A label such as O1 counts that element's sites, in the structure's order.", "The formation energy is relative to trigonal Te and O₂ molecules.", "The relaxed crystal is itself among the listed phases, one from the Materials Project.", "The gap in r²SCAN is typically 20 to 30% too narrow, by our tests."], "values": {"formation_energy_eV_per_atom": -0.915, "energy_above_hull_meV_per_atom": 17, "cohesive_energy_eV_per_atom": 3.61, "band_gap_eV": 1.9, "gap_is_direct": false, "least_direct_gap_eV": 1.92, "density_g_per_cm3": 6.18, "volume_Å3_per_atom": 11.8, "magnetic_order": "none", "formation_energy_with_spin_orbit_eV_per_atom": -0.896, "band_gap_with_spin_orbit_eV": 1.9, "least_direct_gap_with_spin_orbit_eV": 1.93, "dimensions_of_bonding": 3, "is_polar": false, "nearest_neighbours_Å": {"Te–O": 1.91}, "neighbours": {"Te": "6 O (2 at 1.91 and 4 at 1.92 Å) [TeO₆ octahedron]", "O1": "2 Te at 1.92 Å (142° apart)", "O2": "2 Te at 1.91 and 1.92 Å (142° apart)"}, "lowest_mixture_of_other_formulas": [{"formula": "Te2O5", "space_group": "P2_1", "share_of_atoms": 0.875, "formation_energy_eV_per_atom": -1.001, "structure_is_from": "the Materials Project"}, {"formula": "O2", "space_group": "C2/m", "share_of_atoms": 0.125, "formation_energy_eV_per_atom": -0.028, "structure_is_from": "the Materials Project"}], "energy_above_that_mixture_meV_per_atom": -36}, "measured": ["Measured on TeO3 (R-3c): band gap 3.1 eV (reanalysis of a published diffuse reflectance spectrum).", "Measured on TeO3 (VF3-type rhombohedral (phase I, beta-TeO3), R-3c): band gap 3.25 eV (powder).", "Measured on TeO3 (α): density 5.08 g/cm³.", "Measured on TeO3 (R-3c): density 5.1 g/cm³.", "Measured on TeO3 (R-3c): formation enthalpy -352 kJ/mol.", "Measured on TeO3 (R-3c): formation enthalpy -348 kJ/mol (298 K).", "Measured on TeO3 (R-3c): volume 11.35 Å³/atom (diffraction).", "Measured on TeO3 (R-3c): volume 11.27 Å³/atom (diffraction)."], "structure": {"cell": {"a": 5.201, "b": 7.252, "c": 5.006}, "sites": [["Te", "4a", 0, 0, 0], ["O", "4c", 0.0255, 0.25, 0.1231], ["O", "8d", 0.1907, 0.0608, 0.6848]], "relaxed_in": "r²SCAN", "before_relaxation": {"source": "a calculated one from the Materials Project", "space_group": "Pnma", "cell": {"a": 5.19, "b": 7.235, "c": 4.994}, "sites": [["Te", "4a", 0, 0, 0], ["O", "4c", 0.0259, 0.25, 0.1233], ["O", "8d", 0.1908, 0.0608, 0.6848]]}}, "notes_on_the_results": {"notes": ["Through its 6 O, Te shares corners with 6 Te (Te–O–Te 142°).", "The crystal lies 17 meV per atom above another structure of this formula, a measured one (COD 7035629) in space group R-3c. That structure has a formation energy of −0.932 eV per atom and 11.5 Å³ per atom, and is listed with 8 atoms in its primitive cell. On its own mesh of k-points, that structure's gap is 2.0 eV in r²SCAN.", "No moments survive from a start with parallel spins.", "The band gap is indirect, from a point near k = (0, 0.33, 0) to Γ. At their nearest, the two edges' k-points lie 0.29 Å⁻¹ apart. The least direct gap lies at Γ. Here k is in the reciprocal axes of the conventional cell."]}, "run_times": {"relaxation_and_ground_state": ["The learned potential PET-MAD, first guess at the structure, which DFT may not use (16 atoms): 14 s on 4 vCPUs (AMD EPYC).", "Our DFT code, r²SCAN single point, 3 runs (16 atoms): from 7 s (36 k-points) to 15 s (72 k-points, spin-polarised) on 4 vCPUs (AMD EPYC), summing to 35 s.", "Our DFT code, r²SCAN relaxation (16 atoms, 72 k-points, 7 steps): 17 s on 4 vCPUs (AMD EPYC).", "Our DFT code, r²SCAN single point with band energies (16 atoms, 72 k-points, bands at 91 k-points): 9 s on 16 vCPUs (AMD EPYC).", "Our DFT code, r²SCAN single point with band energies (16 atoms, 72 k-points, bands at 12 k-points): 9 s on 4 vCPUs (AMD EPYC).", "Our DFT code, r²SCAN+SOC single point with band energies (16 atoms, 36 k-points, bands at 14 k-points): 11 s on 16 vCPUs (AMD EPYC).", "Together these used 10 vCPU-minutes."]}}